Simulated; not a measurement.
{"formula": "HfCu2", "space_group": "I4/mmm", "property": "optical response and colour of a metal", "method": {"name": "r²SCAN", "program": "dft", "known_error": "In our tests on 21 metals, its reflectance near 633 nm missed the measured one by 4 percentage points in the median, but by 19 to 28 in copper, TiN and AuAl₂, and in an earlier test by 38 in VN."}, "notes": ["The spectrum is that of independent particles, without local fields or spin–orbit coupling. The free electrons' damping isn't calculated, but taken as 0.1 eV. The transitions between bands are smeared by 0.1 eV, and their lifetimes, which would smooth peaks and dips, are left out.", "A reflectance is a flat surface's at normal incidence, and the colour is that of its mirror reflection in daylight. They and ε are means over polarisations. The film is free-standing and has that mean ε, and the sunlight is AM1.5G. The sphere is far smaller than the wavelength, and a value for a range is a mean over photon energy.", "r²SCAN puts the filled d bands of Cu too high, so any transitions from them begin too low, in a true metal by some tenths of an eV.", "The lowest plasmon is taken as the first energy at which ε₁ rises through zero with an ε₂ under 2, or under 5 if that zero is sharp. The strongest peak of energy loss can lie far higher. Over 8 eV ε₁ often grazes zero, so the plasmon can be many eV wide, and another zero could have counted. Its energy hasn't been tested against measurement."], "caution": "The crystal's structure or ground state is in some doubt; see the notes after the results.", "values": {"unscreened_plasma_energy_of_free_electrons_eV": 3.12, "least_unscreened_plasma_energy_over_polarisations_eV": 2.54, "polarisation_of_plasmon_and_onset": "across c", "lowest_plasmon_eV": 12.03, "interband_onset_eV": null, "reflectance_percent": {"450 nm": 46, "550 nm": 54, "633 nm": 53, "650 nm": 53}, "permittivity_at_633_nm": {"ε1": 6.0, "ε2": 24}, "interband_ε2": {"0.5 eV": 27, "0.75 eV": 34, "1 eV": 35, "1.25 eV": 27, "1.5 eV": 23, "2 eV": 24, "3 eV": 12, "5 eV": 12}, "colour_CIELAB": {"L*": 78, "a*": -2, "b*": 7, "C*": 7}, "sunlight_absorbed_by_an_opaque_piece_percent": 47, "daylight_through_a_10_nm_film_percent": 21, "width_of_hyperbolic_range_eV": 0.0, "absorption_of_a_small_sphere_in_water_um2_per_um3": {"400 to 700 nm": 13, "700 to 1350 nm": 4.7}, "mean_interband_ε2_from_800_to_2500_nm": 30}, "structure": {"cell": {"a": 3.259, "c": 8.379}, "sites": [["Hf", "2a", 0, 0, 0], ["Cu", "4e", 0, 0, 0.3214]], "relaxed_in": "r²SCAN", "starting_structure": "a calculated one from the Alexandria database"}, "ground_state": {"method": "r²SCAN", "program": "dft", "energy_above_hull_meV_per_atom": 60, "magnetic_order": "none"}, "notes_on_the_results": {"notes": ["The free electrons' plasma energy is 3.12 eV (3.4 across c and 2.5 along c). The plasmon is given for light polarised across c, where the crystal conducts best. That polarisation's ε₁ first rises through zero at 0.52 eV, but with an ε₂ of 36 that is too damped to count as a plasmon. The lowest zero that is sharp, or has little loss, is the plasmon at 12.03 eV.", "Up to 8 eV, the mean ε₂ of the transitions between bands has a local peak of 35 at 0.9 eV. For light polarised across c, the ε₂ of the transitions between bands is already over 1 at 0.3 eV, the lowest energy that is looked at, so no onset is given. A clear window, in which it stays under 1 just above the plasmon, is looked for only where the plasmon lies under 5 eV.", "At 633 nm, depending on the polarisation, it reflects 52% across c and 55% along c, a contrast of 3 points.", "The absorption of a small sphere of it in water has no strong, clear peak between 0.5 and 5 eV, but rises to 43 μm² per μm³ by 5 eV. The sphere's plasmon needs ε₁ near −3.5 and a small ε₂.", "From 2.37 eV to 3.57 eV, ε₁ is negative for one polarisation and positive for another, and that is the widest of several such stretches. But to count as hyperbolic it has to be larger in size than ε₂ in both, and no such range is 0.05 eV wide. Within that stretch it comes nearest at 3.04 eV, where ε is 7.0 + 12i across c and −7.7 + 12i along c.", "The remaining notes are on the crystal's structure and ground state.", "Another structure of this formula, one from Alexandria in space group P6/mmm, lies 18 meV per atom below the crystal."]}, "run_times": {"this_property": ["r²SCAN single point with independent-particle optics (3 atoms, 1,600 k-points, 800-point k-mesh for the optics, 53 bands, k·p interpolation between the k-points): 37 s on 4 vCPUs (Intel Xeon)."]}}